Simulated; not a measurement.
{"formula": "Sr3LaTi2O8", "space_group": "P1", "property": "band gap and magnetic moments under pressure", "method": {"name": "r²SCAN+U (U = 1.4 eV on Ti), from cells of slightly less and more volume with the shape and atoms relaxed, at 0 K", "program": "dft", "known_error": "In our tests of r²SCAN on nine mostly stiff crystals without moments, the gap's dE/d ln V was on average 1.0 eV from the measured one and its dE/dP 7 meV per GPa, though a soft crystal's error per GPa can be many times that, and those tests say nothing of a magnet's slopes."}, "notes": ["The remaining notes are on the crystal's structure and ground state.", "r²SCAN+U can choose the wrong magnetic order, or give one to a crystal that really has none.", "A U can give moments to a compound with one d electron that really has none, as it does the metal SrVO₃, and VO₂, whose ions really pair.", "With a U, an order of the d orbitals can distort a crystal far more than it really does."], "caution": "Some of these results are doubtful; see the notes after them.", "values": {"gap_slope_with_pressure_meV_per_GPa": -49.2, "gap_slope_with_log_volume_eV": 6.36, "least_direct_gap_slope_with_log_volume_eV": null, "log_moment_slope_with_log_volume": null, "hydrostatic_bulk_modulus_GPa": 129}, "structure": {"cell": {"a": 5.575, "b": 5.592, "c": 6.798, "alpha": 89.96, "beta": 66.18, "gamma": 89.89}, "sites": [["Sr", "1a", 0, 0, 0], ["Sr", "1a", 0.2104, 0.5016, 0.5741], ["Sr", "1a", 0.4942, 0.4907, 0.0041], ["La", "1a", 0.7033, 0.9796, 0.5695], ["Ti", "1a", 0.3537, 0.9958, 0.2869], ["Ti", "1a", 0.8576, 0.4946, 0.2794], ["O", "1a", 0.0172, 0.4753, 0.9701], ["O", "1a", 0.0814, 0.2447, 0.3126], ["O", "1a", 0.1011, 0.7434, 0.2826], ["O", "1a", 0.2032, 0.9764, 0.611], ["O", "1a", 0.5195, 0.0166, 0.9518], ["O", "1a", 0.6016, 0.2498, 0.3038], ["O", "1a", 0.6162, 0.7451, 0.2742], ["O", "1a", 0.6856, 0.5388, 0.6147]], "relaxed_in": "r²SCAN+U (U = 1.4 eV on Ti)", "starting_structure": "a guess, made by putting other elements into another crystal's structure, and relaxing or resizing it with learned potentials"}, "ground_state": {"method": "r²SCAN+U", "program": "dft", "energy_above_hull_meV_per_atom": 1, "band_gap_eV": 0.67, "magnetic_order": "antiferromagnetic"}, "notes_on_the_results": {"notes": ["With 2% less and more volume (steps of 0.02 in ln V), and the shape and atoms relaxed, in the same magnetic order, the pressure changes by +2.71 and −2.46 GPa, which is a bulk modulus of 129 GPa. Each 1% of volume changes a by 0.43%, b by 0.39% and c by 0.26%, and the angles too.", "The r²SCAN+U gap changes by −131 meV when squeezed and by +123 meV when stretched, so dE/d ln V is 6.36 eV and dE/dP is −49.2 meV per GPa.", "The least direct gap changes by −39 meV when squeezed and by +66 meV when stretched. Those make no single slope. The squeezed side alone gives a dE/d ln V of 1.95 eV and the stretched side 3.30, and neither counts as a result.", "The integral of the spin density's size, which is 0.07 μB per atom, changes by −0.48% when squeezed and by +1.40% when stretched. Those make no single slope, as where the spin state changes. The squeezed side alone gives a d ln m/d ln V of 0.24 and the stretched side 0.70, and neither counts as a result.", "The remaining notes are on the crystal's structure and ground state.", "The crystal's relaxation began in space group Amm2 with 14 atoms in the primitive cell, and didn't keep that symmetry.", "The lowest calculated mixture of competing phases rests on the fitted energy of Ti, with which that metal's compounds are usually off by 0.1 eV for each of its atoms, and seldom by over 0.3. Alloys and other metal-rich compounds of Ti are left out in r²SCAN+U, and one of them might lower the mixture.", "Against the structure on which the magnetic orders were first compared, the lowest one's relaxation strains the crystal by up to 1.1%."]}, "run_times": {"this_property": ["r²SCAN+U relaxation in a fixed cell, 11 runs (28 atoms, 120 k-points, spin-polarised): from 2.5 min (4 steps) to 6.4 min (7 steps) on 16 vCPUs (AMD EPYC), summing to 47 min.", "r²SCAN+U single point with band energies, 3 runs (28 atoms, 120 k-points, spin-polarised): from 90 s (bands at 77 k-points) to 2.2 min (bands at 76 k-points) on 16 vCPUs (AMD EPYC), summing to 5.6 min.", "Together these used 14 vCPU-hours."]}}